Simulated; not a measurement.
{"kind": "the pinning of a ferroelectric domain wall by a point defect", "material": "Hf₀.₅Zr₀.₅O₂ (ordered, in planes that alternate along a)", "phase": "the polar orthorhombic phase (Pca2₁), with its long axis a, its polar and spacer layers of oxygen stacked along b, and its polar axis c. Its non-polar parent is taken as the cubic fluorite", "condition": "on its own relaxed lattice", "wall": "head-to-tail 90° wall on (011), a twin that exchanges b and c, by the operation (a,c,b)", "domains": "B is A under the operation (a,c,b) about a cation's site of the cubic fluorite. The tetragonal pattern is the oxygen columns' alternating shift along a.", "route": "As the wall moves, each oxygen stays within its own tetrahedron of cations.", "defect": "Si in place of Hf, neutral", "site": "at (0, 0, 0) of the non-polar parent's cell", "method": "Plane-wave PAW DFT at 0 K, with no applied field and no zero-point energy, in our DFT code, whose builds are named with the runs below. The main method is r²SCAN+rVV10, on whose forces the structures were relaxed. The periodic cell has 264 sites and two walls, and is 39 Å long. Its vectors are held at the clean cell's, midway through a step. The defect repeats every 8.9 Å along the wall, one to 75 Å², and every energy is for that area. One wall was put at 4 places, 3.6 Å apart. At each, the defect began on its own site, wherever the switching had carried that, and its diffusion wasn't searched. Deep in a domain the defect lies 12.2 Å or more from either wall. Each time DFT relaxed it, the learned potential PET-MAD then relaxed 11 shaken copies, and DFT tried the lowest other forms that it found, and those from the wall's other places, if any. PET-MAD also relaxed up to 10 starts each time with one nearby oxygen moved by about 1 Å. DFT tried up to three low forms from those, and any like forms from the other places, short of a hop, which lowered none of the structures. A wall's stated distance leaves out any slide or lean of under a fifth of a step. At its lowest place, the host's moves and any empty site count from a clean cell whose wall lies only about there, which can shift them by 0.1 Å or more. A climbing elastic band joins each place to the next. It began on the clean wall's path, and on another too where PET-MAD found a lower one from other orders of the moving rows. The values in r²SCAN, PBEsol, LDA and HSE06 are single points on the main method's structures, stretched to each one's own lattice, which tend to agree better than separate relaxations would. Our DFT code's energies are on a shifted 2×2×1 k-mesh, at a cutoff of 540 eV (510 in HSE06). Its search for lower electronic states was on for each of those points, which were closed shells, without spin.", "numerical_checks": "For 55 cases in AlN, GaN and ZnO, a cell of 1.5 or 2 times the area, with longer columns, changed 54 bindings by 0.012 eV on average (7% of their mean size, and 0.15 eV at most, though some under 0.04 eV rose by half or more), and one by 0.22 eV, or 46% (GaN's N vacancy with a charge of +3, which took another form in the wider cell). But the barrier through the defect, less the clean wall's, fell in 46 of the 47 that have one, on average by about 100% of its mean size, and in nine enough to change its sign. For three defects in PbTiO₃, at 2.25 times the area, those two changes were 27% and 87%. For six at HfO₂'s Pbca wall, at twice the area, they were 7% and 104%, and for a charged vacancy the second changed sign. At another of HfO₂'s (010) walls three bindings fell by 8 to 38%, most for a charged vacancy that had held the wall partway through a step. So barriers, and such bindings, hold only for the cell that is named. Other walls of fluorites, and the niobates, hadn't been compared so. In 16 cases VASP's bindings on the same structures differed by 4% on average. Three times as many shaken copies changed none of 15 defects in AlN, HfO₂ and PbTiO₃ by over 1 meV, but shakes can miss a lower form altogether. Only fluorites can have had such starts, and the method says if they did. ", "series": ["The head-to-tail 90° wall on (011), a twin that exchanges b and c, by the operation (a,c,b), moving so that each oxygen stays within its own tetrahedron of cations, in Hf₀.₅Zr₀.₅O₂ (ordered, in planes that alternate along a), on its own relaxed lattice, with a defect at (0, 0, 0) of the non-polar parent's cell, in a supercell of 264 sites, changing the defect", "The head-to-tail 90° wall on (011), a twin that exchanges b and c, by the operation (a,c,b), moving so that each oxygen stays within its own tetrahedron of cations, with Si in place of a cation, neutral, at (0, 0, 0) of the non-polar parent's cell, in a supercell of 264 sites, changing the crystal"], "lab_check": "No measured wall energy, barrier or binding energy was found for HfO₂ or ZrO₂, so these values are unchecked. Of the first twelve 180° walls calculated in Hf₀.₅Zr₀.₅O₂, the main method's lowest is the one that is locally Pbca, which is the one that has been imaged (PMC8814215). That is a weak test, since earlier calculations agree. A preprint's line scans find more La at two of HfO₂'s walls than in the domains (arXiv:2603.15041), and our mark, set beforehand, was that La paired with a vacancy binds by over 0.05 eV at more than half of the walls. It does so at four of the six that were calculated, one of them by only 0.07 eV, and the other two give no binding, since the vacancy hops. That too is weak, as it tests only a sign, and our rule for telling a hop was settled after those runs.", "doubts": ["Some of these results are doubtful; see the notes after them."], "frame": "The wall lies in the xy plane, with the domain A above it and B below, and a step moves it upwards, so that B grows. From the non-polar parent, A's cations are shifted against its anions towards +x, and B's towards −x, and at a 90° wall both towards +z as well. A row is a line of atoms along x.", "meanings": "The binding energy is how far the lowest of the wall's places lies below the defect deep in the domain that it prefers. It's about zero or negative for a defect that repels the wall. The highest climb is the largest rise from any place to a later one as the wall passes, where steps beyond those calculated are taken to have the clean barrier.", "binding_energy_eV": {"r²SCAN+rVV10": 0.566, "r²SCAN": 0.602, "PBEsol": 0.409, "LDA": 0.375, "HSE06": 0.647}, "energy_deep_in_B_less_that_deep_in_A_eV": {"r²SCAN+rVV10": 0.0, "r²SCAN": -0.001, "PBEsol": 0.0, "LDA": 0.001, "HSE06": -0.002}, "clean_wall's_barrier_eV": {"r²SCAN+rVV10": 0.067, "r²SCAN": 0.054, "PBEsol": 0.068, "LDA": 0.088, "HSE06": 0.041}, "highest_climb_to_pass_the_defect_upwards_and_downwards_eV": {"r²SCAN+rVV10": [0.633, 0.633], "r²SCAN": [0.656, 0.657], "PBEsol": [0.478, 0.477], "LDA": [0.465, 0.463], "HSE06": [0.688, 0.689]}, "agreement": "The methods agree on the sign of the defect's binding energy to the wall, and span 42% of the largest value. The methods agree on the sign of the highest climb to pass the defect, in the harder direction, less the clean wall's barrier, and span 42% of the largest value.", "as_the_wall_passes": {"states": ["defect deep in A", "wall 0.2 Å above the defect", "defect deep in B"], "energies_eV": {"r²SCAN+rVV10": [0.0, -0.566, 0.0], "r²SCAN": [0.0, -0.603, -0.001], "PBEsol": [0.0, -0.409, 0.0], "LDA": [0.0, -0.375, 0.001], "HSE06": [0.0, -0.649, -0.002]}}, "in_r²SCAN+rVV10": {"clean_wall_energy_mJ_per_m2": 290, "single_domain": {"lattice_Å": {"a": 5.251, "b": 5.039, "c": 5.063}, "change_of_polarisation_as_the_wall_passes_by_Berry_phases_µC_per_cm2": 76.5}, "deep_in_A": {"Si in place of Hf": {"distances_to_the_nearest_counter_ions_Å": [1.76, 1.79, 1.81, 1.85, 1.91, 2.04, 3.03, 3.27], "Bader_charge": 3.29}, "furthest_move_of_a_host_atom": "O, by 0.59 Å"}, "deep_in_B": {"Si in place of Hf": {"distances_to_the_nearest_counter_ions_Å": [1.76, 1.79, 1.81, 1.85, 1.9, 2.04, 3.03, 3.27], "Bader_charge": 3.29}, "furthest_move_of_a_host_atom": "O, by 0.58 Å"}, "at_the_lowest_of_the_wall's_places": {"Si in place of Hf": {"distances_to_the_nearest_counter_ions_Å": [1.67, 1.69, 1.7, 1.7, 2.53, 2.59, 2.74, 2.99], "Bader_charge": 3.3}, "furthest_move_of_a_host_atom": "O, by 0.65 Å"}}, "from_the_last_filled_level_to_the_first_empty_one_on_the_k-mesh_deep_in_A_deep_in_B_and_at_the_lowest_place_eV": {"r²SCAN+rVV10": [4.6, 4.6, 4.42], "HSE06": [5.73, 5.72, 5.53], "with_the_walls_and_no_defect": {"r²SCAN+rVV10": 4.63, "HSE06": 5.75}}, "structure_in_r²SCAN+rVV10": {"about": "The atoms within 3.9 Å of the defect at the lowest of the wall's places, in Å from it.", "atoms": ["Si 0.000 0.000 0.000", "O 1.381 -0.924 -0.176", "O -1.405 -0.929 -0.058", "O 0.075 0.776 1.509", "O -0.031 0.787 -1.507", "O 1.956 1.606 0.002", "O -2.042 1.594 0.114", "O 0.124 -1.795 2.065", "O -0.011 -1.877 -2.321", "Hf 3.329 -0.135 0.064", "Hf -3.445 -0.127 0.110", "Hf -0.232 -0.148 -3.465", "Hf 0.130 -0.269 3.542", "Zr 1.885 2.430 1.867", "Zr 1.837 2.664 -1.661", "Zr -1.943 2.618 -1.619", "Zr 1.709 -2.755 -1.662", "Zr -1.798 -2.713 -1.699", "Zr -1.695 -2.645 1.918", "Zr -1.810 2.719 1.825", "O -1.827 -0.841 3.182"]}, "notes_on_the_results": {"doubts": ["From 4 of its places all or part of the flat wall leant or moved, as it relaxed or in the search for lower forms.", "At its lowest place the wall is partway through a step. Holding it there costs more for a larger area, so the binding depends on the defects' spacing.", "The wall rested on only one side of the defect, so no band passes it, and the highest climb is only an estimate from the clean barrier."]}, "run_times": ["r²SCAN+rVV10 relaxation of the unit cell in our DFT code, with starts or steps proposed by the learned potential PET-MAD, and its Berry phases (12 atoms): 67 s on 8 vCPUs (AMD EPYC).", "r²SCAN+rVV10 relaxations and elastic bands of a clean wall in our DFT code, with starts or steps proposed by the learned potential PET-MAD and a rough term for long-range fields (132 atoms): 2,234 s on 16 vCPUs (AMD EPYC).", "r²SCAN+rVV10 single points in our DFT code, with a search for lower electronic states, 3 runs (132 to 264 atoms): 2,003 to 3,320 s each on 16 vCPUs (AMD EPYC, Intel Xeon).", "r²SCAN+rVV10 relaxations and elastic bands of the clean wall in the defect's cell, in our DFT code, with starts or steps proposed by the learned potential PET-MAD (264 atoms): 5,645 s on 32 vCPUs (Intel Xeon).", "r²SCAN+rVV10 relaxations of the defect with the wall at one place, in our DFT code, with starts or steps proposed by the learned potential PET-MAD, 6 runs (264 atoms): 466 to 2,875 s each on 16 vCPUs (AMD EPYC, Intel Xeon).", "r²SCAN+rVV10 relaxations in our DFT code, where the defect's forms at the wall's places differed, from each other's (264 atoms): 5,831 s on 16 vCPUs (Intel Xeon).", "a search by the learned potential PET-MAD for forms of the defect with one anion moved far, and r²SCAN+rVV10 relaxations in our DFT code of any low ones, 6 runs: 88 to 322 s each on 16 vCPUs (AMD EPYC, Intel Xeon).", "r²SCAN relaxation of the unit cell in our DFT code, with starts or steps proposed by the learned potential PET-MAD, and its Berry phases (12 atoms): 382 s on 8 vCPUs (Intel Xeon).", "r²SCAN single points in our DFT code, with a search for lower electronic states, 2 runs (264 atoms): 1,127 to 1,920 s each on 16 vCPUs (AMD EPYC).", "PBEsol relaxation of the unit cell in our DFT code, with starts or steps proposed by the learned potential PET-MAD, and its Berry phases (12 atoms): 91 s on 8 vCPUs (AMD EPYC).", "PBEsol single points in our DFT code, with a search for lower electronic states, 2 runs (264 atoms): 356 to 416 s each on 16 vCPUs (AMD EPYC).", "LDA relaxation of the unit cell in our DFT code, with starts or steps proposed by the learned potential PET-MAD, and its Berry phases (12 atoms): 161 s on 8 vCPUs (Intel Xeon).", "LDA single points in our DFT code, with a search for lower electronic states, 2 runs (264 atoms): 330 to 632 s each on 16 vCPUs (AMD EPYC).", "HSE06 relaxation of the unit cell in our DFT code, with starts or steps proposed by the learned potential PET-MAD (12 atoms): 289 s on 8 vCPUs (Intel Xeon).", "HSE06 single points in our DFT code, with a search for lower electronic states, 2 runs (264 atoms): 7,129 to 8,632 s each on 32 vCPUs (Intel Xeon)."]}